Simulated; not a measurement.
{"formula": "Fe3Co", "space_group": "Cmme", "property": "optical response and colour of a metal", "method": {"name": "r²SCAN", "program": "dft", "known_error": "In our tests on 21 metals, its reflectance near 633 nm missed the measured one by 4 percentage points in the median, but by 19 to 28 in copper, TiN and AuAl₂, and in an earlier test by 38 in VN."}, "notes": ["The spectrum is that of independent particles, without local fields or spin–orbit coupling. The free electrons' damping isn't calculated, but taken as 0.1 eV. The transitions between bands are smeared by 0.1 eV, and their lifetimes, which would smooth peaks and dips, are left out.", "A reflectance is a flat surface's at normal incidence, and the colour is that of its mirror reflection in daylight. They and ε are means over polarisations. The film is free-standing and has that mean ε, and the sunlight is AM1.5G. The sphere is far smaller than the wavelength, and a value for a range is a mean over photon energy. The dip is the lowest clear local minimum from 390 to 750 nm, and its place is only rough.", "These are the figures of the magnetic order that is given, and can change much with that order. The plasma energy and colour can be far off if the moments are false.", "The lowest plasmon is taken as the first energy at which ε₁ rises through zero with an ε₂ under 2, or under 5 if that zero is sharp. The strongest peak of energy loss can lie far higher.", "The remaining notes are on the crystal's structure and ground state.", "r²SCAN puts the magnetic metals Cr, Fe and Co too low in energy beside many of their compounds, so one that has been made can seem unstable, most of all where that element is among its competing phases.", "r²SCAN can give a metal moments that are too large, or that the real one lacks, and can choose the wrong order."], "caution": "The crystal's structure or ground state is in some doubt; see the notes after the results.", "structure": {"cell": {"a": 2.847, "b": 4.037, "c": 16.075}, "sites": [["Fe", "4g", 0, 0.25, 0.0633], ["Fe", "4g", 0, 0.25, 0.3161], ["Fe", "4g", 0, 0.25, 0.8107], ["Co", "4g", 0, 0.25, 0.5615]], "relaxed_in": "r²SCAN", "starting_structure": "a calculated one from the Alexandria database"}, "values": {"unscreened_plasma_energy_of_free_electrons_eV": 6.29, "least_unscreened_plasma_energy_over_polarisations_eV": 5.92, "polarisation_of_plasmon_and_onset": "none, as they are those of the mean ε", "lowest_plasmon_eV": 7.04, "interband_onset_eV": null, "reflectance_percent": {"450 nm": 52, "550 nm": 53, "633 nm": 55, "650 nm": 56}, "permittivity_at_633_nm": {"ε1": -2.7, "ε2": 18}, "dip_in_reflectance": {"wavelength_nm": 390, "reflectance_percent": 49}, "interband_ε2": {"0.5 eV": 52, "0.75 eV": 29, "1 eV": 23, "1.25 eV": 20, "1.5 eV": 19, "2 eV": 17, "3 eV": 14, "5 eV": 5.5}, "plasmonic_quality_−ε1/ε2_at_633_nm": 0.15, "colour_CIELAB": {"L*": 78, "a*": 0, "b*": 2, "C*": 2}, "sunlight_absorbed_by_an_opaque_piece_percent": 36, "daylight_through_a_10_nm_film_percent": 25, "width_of_hyperbolic_range_eV": 0.0, "absorption_of_a_small_sphere_in_water_um2_per_um3": {"400 to 700 nm": 16, "700 to 1350 nm": 5.7}, "mean_interband_ε2_from_800_to_2500_nm": 26}, "ground_state": {"method": "r²SCAN", "program": "dft", "energy_above_hull_meV_per_atom": 88, "magnetic_order": "ferromagnetic"}, "notes_on_the_results": {"notes": ["The free electrons' plasma energy is 6.29 eV (6.5 along a, 6.4 along b and 5.9 along c). The mean ε₁ first rises through zero at 3.12 eV, but with an ε₂ of 15 that is too damped to count as a plasmon. The lowest zero that is sharp, or has little loss, is the plasmon at 7.04 eV. By axis, the lowest plasmons are: 7.04 eV (a zero at 3.13 eV is too damped) along a, 7.05 eV (a zero at 3.14 eV is too damped) along b and 7.04 eV (a zero at 2.53 eV is too damped) along c.", "Up to 8 eV, the mean ε₂ of the transitions between bands has a local peak of 6.1 at 7.6 eV. It is already over 1 at 0.3 eV, the lowest energy that is looked at, so no onset is given. A clear window, in which it stays under 1 just above the plasmon, is looked for only where the plasmon lies under 5 eV.", "At 633 nm, depending on the polarisation, it reflects 57% along a, 55% along b and 53% along c, a contrast of 3 points by the unrounded values.", "The absorption of a small sphere of it in water has no strong, clear peak between 0.5 and 5 eV, but rises to 90 μm² per μm³ by 5 eV. The sphere's plasmon needs ε₁ near −3.5 and a small ε₂.", "From 3.23 eV to 3.44 eV, ε₁ is negative for one polarisation and positive for another, and that is the widest of several such stretches. But to count as hyperbolic it has to be larger in size than ε₂ in both, and no such range is 0.05 eV wide. Within that stretch it comes nearest at 3.36 eV, where ε is −0.30 + 16i along a, 0.89 + 16i along b and −0.84 + 16i along c.", "The remaining notes are on the crystal's structure and ground state.", "Another structure of this formula, one from the Materials Project in space group P4/mmm, lies 83 meV per atom below the crystal."]}, "run_times": {"this_property": ["r²SCAN single point with independent-particle optics (8 atoms, 1,200 k-points, 151 bands, k·p interpolation between the k-points, spin-polarised): 3.3 min on 16 vCPUs (AMD EPYC)."]}}